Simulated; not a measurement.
{"material": "Si/Si₀.₈₇₅Ge₀.₀₆₂₅Sn₀.₀₆₂₅ on Si(001)", "family": "junctions of silicon, germanium and tin", "design": {"substrate": "Si", "face": "001", "first": "Si", "second": "Si0.875Ge0.0625Sn0.0625"}, "junction": "Si/Si₀.₈₇₅Ge₀.₀₆₂₅Sn₀.₀₆₂₅ on Si(001)", "substrate": "Si", "face": "001", "method": "VASP. Each layer is strained to the substrate's lattice and relaxed in r²SCAN+rVV10. Its band edges are HSE06's, plus the shift that spin–orbit coupling gives the valence edge in r²SCAN. A superlattice of the two, relaxed in r²SCAN, lines them up. An alloy's conduction edge is the centre of its lowest unfolded valley. Its valence edge comes from the centre of its cell's three top levels, split again by the standard three-band formula, with its parents' calculated splitting under this strain and the cell's own strength of spin–orbit coupling.", "check_against_measurements": {"summary": "Against 19 measured junctions on (001), the barrier for holes missed by 0.10 eV on average, which passed narrowly. Most were measured by only one laboratory each, 17 have pure silicon as one side, and only three differ in tin, by up to 10%. The four barriers for electrons all join silicon to alloys with at most 35% germanium, so those in germanium-rich or tin alloys are unchecked, as are junctions of germanium with its tin alloys, the (110) face and the gaps.", "properties": {"barrier for holes": {"bar": "met", "least_change_taken_as_resolved": "0.2 eV"}, "barrier for electrons": {"bar": "missed, with only four measured junctions against the six needed, though those were 0.05 eV off on average", "least_change_taken_as_resolved": "0.2 eV"}}}, "limits": "The atoms are at rest and the interfaces abrupt. Each layer is taken as coherent and uniform, whether or not it could be grown so. This method's gaps are mostly too small, by up to about 0.3 eV in cubic III–V compounds, 0.5 in cubic II–VI ones and 0.9 in ZnO, so it can close a narrow gap that is really open. Against the centre of the top levels in cells of 256 atoms, in r²SCAN without spin–orbit coupling, an alloy's valence edge was mostly within 0.04 eV, but up to 0.12 too low in alloys of very unlike anions, whose highest, partly localised level lay up to 0.18 above it. The small cell also mixes the valleys, so the conduction edge can lie 0.3 eV above the cell's lowest level, and is then uncertain by about 0.1.", "definition": "A barrier is the step in energy that a carrier meets in passing from the first layer into the second, as the mean of the superlattice's two interfaces. For electrons it is the second layer's conduction edge less the first's, and for holes the first layer's valence edge less the second's.", "barriers_eV": {"HSE06": {"electrons": -0.002, "holes": -0.265}, "HSE06 with spin–orbit coupling": {"electrons": -0.002, "holes": -0.299}}, "alignment_as_calculated": "of type I, with both carriers in the second layer, though its smaller barrier is near enough to zero for the method's error to change the type", "first_layer": {"material": "Si", "cell": "four atoms", "unstrained_a_by_Vegards_law_A": 5.432, "mean_strain_in_plane_percent": 0.0, "strain_along_growth_axis_percent": 0.0, "mean_tensile_stress_in_plane_GPa": 0.0, "mean_bond_lengths_A": {"Si–Si": 2.352}, "band_gap_eV": {"HSE06": 1.138, "HSE06 with spin–orbit coupling": 1.123}, "HSE06_valleys_above_conduction_edge_eV": {"Δ": [-0.0, -0.0, 0.0], "X": [0.15, 0.15, 0.15], "L": [1.1, 1.1, 1.1, 1.1], "Γ": [2.18]}, "r2SCAN_splitting_of_top_two_valence_bands_eV": 0.0, "structure_before_relaxing": {"cell_A": [[3.841, 0.0, 0.0], [0.0, 3.841, 0.0], [0.0, 0.0, 5.432]], "symbols": ["Si", "Si", "Si", "Si"], "positions_A": [[0.0, 0.0, 0.679], [1.92, 0.0, 2.037], [1.92, 1.92, 3.395], [0.0, 1.92, 4.753]]}, "structure_after_relaxing": {"cell_A": [[3.841, 0.0, 0.0], [0.0, 3.841, 0.0], [0.0, 0.0, 5.432]], "symbols": ["Si", "Si", "Si", "Si"], "positions_A": [[0.0, 0.0, 0.679], [1.92, 0.0, 2.037], [1.92, 1.92, 3.395], [0.0, 1.92, 4.753]]}}, "second_layer": {"material": "Si0.875Ge0.0625Sn0.0625", "cell": "one special quasirandom structure of 32 atoms", "unstrained_a_by_Vegards_law_A": 5.514, "mean_strain_in_plane_percent": -1.49, "strain_along_growth_axis_percent": 0.99, "mean_tensile_stress_in_plane_GPa": -2.5, "mean_bond_lengths_A": {"Ge–Sn": 2.553, "Si–Ge": 2.385, "Si–Si": 2.348, "Si–Sn": 2.519}, "band_gap_eV": {"HSE06": 0.871, "HSE06 with spin–orbit coupling": 0.822}, "HSE06_valleys_above_conduction_edge_eV": {"Δ": [0.0, 0.0, 0.18], "X": [0.1, 0.06, 0.26], "L": [1.0, 1.01, 1.01, 0.97], "Γ": [2.06]}, "splitting_of_top_two_valence_bands_from_its_parents_under_this_strain_eV": 0.072, "small_cells_own_highest_level_above_the_valence_edge_eV": 0.028, "structure_before_relaxing": {"cell_A": [[7.682, 0.0, 0.0], [0.0, 7.682, 0.0], [0.0, 0.0, 11.184]], "symbols": ["Si", "Si", "Si", "Si", "Si", "Si", "Si", "Si", "Si", "Si", "Si", "Si", "Si", "Si", "Si", "Si", "Si", "Si", "Si", "Si", "Si", "Si", "Si", "Ge", "Si", "Sn", "Si", "Si", "Si", "Ge", "Sn", "Si"], "positions_A": [[0.0, 0.0, 0.699], [1.92, 0.0, 2.097], [1.92, 1.92, 3.495], [0.0, 1.92, 4.893], [0.0, 0.0, 6.291], [1.92, 0.0, 7.689], [1.92, 1.92, 9.087], [0.0, 1.92, 10.485], [0.0, 3.841, 0.699], [1.92, 3.841, 2.097], [1.92, 5.762, 3.495], [0.0, 5.762, 4.893], [0.0, 3.841, 6.291], [1.92, 3.841, 7.689], [1.92, 5.762, 9.087], [0.0, 5.762, 10.485], [3.841, 0.0, 0.699], [5.762, 0.0, 2.097], [5.762, 1.92, 3.495], [3.841, 1.92, 4.893], [3.841, 0.0, 6.291], [5.762, 0.0, 7.689], [5.762, 1.92, 9.087], [3.841, 1.92, 10.485], [3.841, 3.841, 0.699], [5.762, 3.841, 2.097], [5.762, 5.762, 3.495], [3.841, 5.762, 4.893], [3.841, 3.841, 6.291], [5.762, 3.841, 7.689], [5.762, 5.762, 9.087], [3.841, 5.762, 10.485]]}, "structure_after_relaxing": {"cell_A": [[7.682, 0.0, 0.0], [0.0, 7.682, 0.0], [0.0, 0.0, 11.137]], "symbols": ["Si", "Si", "Si", "Si", "Si", "Si", "Si", "Si", "Si", "Si", "Si", "Si", "Si", "Si", "Si", "Si", "Si", "Si", "Si", "Si", "Si", "Si", "Si", "Ge", "Si", "Sn", "Si", "Si", "Si", "Ge", "Sn", "Si"], "positions_A": [[0.023, 0.019, 0.733], [1.916, 0.017, 2.121], [1.92, 1.916, 3.475], [0.042, 1.901, 4.87], [0.041, 0.016, 6.259], [1.918, -0.001, 7.655], [1.898, 1.902, 9.0], [0.024, 1.893, 10.41], [0.134, 3.816, 0.621], [1.915, 3.822, 2.114], [1.917, 5.767, 3.476], [0.025, 5.785, 4.893], [0.044, 3.83, 6.214], [1.917, 3.844, 7.653], [1.919, 5.783, 9.028], [0.138, 5.784, 10.52], [3.818, -0.003, 0.755], [5.765, -0.002, 2.107], [5.762, 1.811, 3.581], [3.798, 1.901, 4.869], [3.801, 0.019, 6.263], [5.766, 0.103, 7.55], [5.786, 1.894, 9.033], [3.821, 1.893, 10.411], [3.707, 3.84, 0.645], [5.767, 3.847, 2.091], [5.765, 5.875, 3.587], [3.816, 5.785, 4.893], [3.797, 3.826, 6.219], [5.765, 3.735, 7.55], [5.759, 5.782, 9.076], [3.699, 5.785, 10.522]]}}, "superlattice_before_relaxing": {"cell_A": [[7.682, 0.0, 0.0], [0.0, 7.682, 0.0], [0.0, 0.0, 33.002]], "symbols": ["Si", "Si", "Si", "Si", "Si", "Si", "Si", "Si", "Si", "Si", "Si", "Si", "Si", "Si", "Si", "Si", "Si", "Si", "Si", "Si", "Si", "Si", "Si", "Si", "Si", "Si", "Si", "Si", "Si", "Si", "Si", "Si", "Si", "Si", "Si", "Si", "Si", "Si", "Si", "Si", "Si", "Si", "Si", "Si", "Si", "Si", "Si", "Si", "Si", "Si", "Si", "Si", "Si", "Si", "Si", "Si", "Si", "Si", "Si", "Si", "Si", "Si", "Si", "Si", "Si", "Si", "Si", "Si", "Si", "Si", "Si", "Ge", "Si", "Sn", "Si", "Si", "Si", "Ge", "Sn", "Si", "Si", "Si", "Si", "Si", "Si", "Si", "Si", "Si", "Si", "Si", "Si", "Si", "Si", "Sn", "Si", "Si"], "positions_A": [[0.0, 0.0, 0.679], [1.92, 0.0, 2.037], [1.92, 1.92, 3.395], [0.0, 1.92, 4.753], [0.0, 0.0, 6.111], [1.92, 0.0, 7.469], [1.92, 1.92, 8.827], [0.0, 1.92, 10.185], [0.0, 0.0, 11.543], [1.92, 0.0, 12.901], [1.92, 1.92, 14.259], [0.0, 1.92, 15.617], [0.0, 3.841, 0.679], [1.92, 3.841, 2.037], [1.92, 5.762, 3.395], [0.0, 5.762, 4.753], [0.0, 3.841, 6.111], [1.92, 3.841, 7.469], [1.92, 5.762, 8.827], [0.0, 5.762, 10.185], [0.0, 3.841, 11.543], [1.92, 3.841, 12.901], [1.92, 5.762, 14.259], [0.0, 5.762, 15.617], [3.841, 0.0, 0.679], [5.762, 0.0, 2.037], [5.762, 1.92, 3.395], [3.841, 1.92, 4.753], [3.841, 0.0, 6.111], [5.762, 0.0, 7.469], [5.762, 1.92, 8.827], [3.841, 1.92, 10.185], [3.841, 0.0, 11.543], [5.762, 0.0, 12.901], [5.762, 1.92, 14.259], [3.841, 1.92, 15.617], [3.841, 3.841, 0.679], [5.762, 3.841, 2.037], [5.762, 5.762, 3.395], [3.841, 5.762, 4.753], [3.841, 3.841, 6.111], [5.762, 3.841, 7.469], [5.762, 5.762, 8.827], [3.841, 5.762, 10.185], [3.841, 3.841, 11.543], [5.762, 3.841, 12.901], [5.762, 5.762, 14.259], [3.841, 5.762, 15.617], [0.023, 0.019, 17.029], [1.916, 0.017, 18.417], [1.92, 1.916, 19.771], [0.042, 1.901, 21.166], [0.041, 0.016, 22.555], [1.918, 7.681, 23.951], [1.898, 1.902, 25.296], [0.024, 1.893, 26.706], [0.134, 3.816, 16.917], [1.915, 3.822, 18.41], [1.917, 5.767, 19.772], [0.025, 5.785, 21.189], [0.044, 3.83, 22.51], [1.917, 3.844, 23.949], [1.919, 5.783, 25.324], [0.138, 5.784, 26.816], [3.818, 7.679, 17.051], [5.765, 7.68, 18.403], [5.762, 1.811, 19.877], [3.798, 1.901, 21.165], [3.801, 0.019, 22.559], [5.766, 0.103, 23.846], [5.786, 1.894, 25.329], [3.821, 1.893, 26.707], [3.707, 3.84, 16.941], [5.767, 3.847, 18.387], [5.765, 5.875, 19.883], [3.816, 5.785, 21.189], [3.797, 3.826, 22.515], [5.765, 3.735, 23.846], [5.759, 5.782, 25.372], [3.699, 5.785, 26.818], [0.023, 0.019, 28.166], [1.916, 0.017, 29.554], [1.92, 1.916, 30.908], [0.042, 1.901, 32.303], [0.134, 3.816, 28.054], [1.915, 3.822, 29.547], [1.917, 5.767, 30.909], [0.025, 5.785, 32.326], [3.818, 7.679, 28.188], [5.765, 7.68, 29.54], [5.762, 1.811, 31.014], [3.798, 1.901, 32.302], [3.707, 3.84, 28.078], [5.767, 3.847, 29.524], [5.765, 5.875, 31.02], [3.816, 5.785, 32.326]]}, "superlattice_after_relaxing": {"cell_A": [[7.682, 0.0, 0.0], [0.0, 7.682, 0.0], [0.0, 0.0, 33.002]], "symbols": ["Si", "Si", "Si", "Si", "Si", "Si", "Si", "Si", "Si", "Si", "Si", "Si", "Si", "Si", "Si", "Si", "Si", "Si", "Si", "Si", "Si", "Si", "Si", "Si", "Si", "Si", "Si", "Si", "Si", "Si", "Si", "Si", "Si", "Si", "Si", "Si", "Si", "Si", "Si", "Si", "Si", "Si", "Si", "Si", "Si", "Si", "Si", "Si", "Si", "Si", "Si", "Si", "Si", "Si", "Si", "Si", "Si", "Si", "Si", "Si", "Si", "Si", "Si", "Si", "Si", "Si", "Si", "Si", "Si", "Si", "Si", "Ge", "Si", "Sn", "Si", "Si", "Si", "Ge", "Sn", "Si", "Si", "Si", "Si", "Si", "Si", "Si", "Si", "Si", "Si", "Si", "Si", "Si", "Si", "Sn", "Si", "Si"], "positions_A": [[0.027, -0.003, 0.703], [1.922, -0.001, 2.076], [1.922, 1.933, 3.401], [-0.004, 1.925, 4.75], [0.0, 0.001, 6.108], [1.92, 0.0, 7.471], [1.92, 1.921, 8.832], [-0.004, 1.925, 10.187], [-0.013, 0.001, 11.535], [1.921, 0.001, 12.86], [1.921, 1.887, 14.244], [0.021, 1.895, 15.627], [-0.005, 3.843, 0.656], [1.921, 3.842, 2.017], [1.921, 5.749, 3.402], [-0.003, 5.757, 4.754], [-0.002, 3.84, 6.114], [1.92, 3.841, 7.471], [1.92, 5.761, 8.832], [-0.004, 5.757, 10.188], [-0.001, 3.841, 11.557], [1.92, 3.841, 12.92], [1.92, 5.796, 14.241], [0.018, 5.788, 15.619], [3.814, -0.005, 0.698], [5.76, -0.005, 2.028], [5.76, 1.922, 3.383], [3.845, 1.925, 4.753], [3.841, 0.0, 6.109], [5.762, 0.0, 7.469], [5.762, 1.924, 8.826], [3.845, 1.925, 10.187], [3.854, 0.001, 11.535], [5.761, 0.002, 12.917], [5.762, 1.92, 14.287], [3.82, 1.896, 15.626], [3.845, 3.845, 0.652], [5.76, 3.845, 2.022], [5.761, 5.76, 3.391], [3.843, 5.757, 4.755], [3.843, 3.841, 6.115], [5.762, 3.841, 7.469], [5.762, 5.758, 8.826], [3.845, 5.757, 10.188], [3.842, 3.841, 11.556], [5.762, 3.84, 12.921], [5.762, 5.763, 14.28], [3.823, 5.788, 15.618], [-0.005, -0.005, 17.032], [1.922, -0.011, 18.382], [1.921, 1.915, 19.722], [0.056, 1.901, 21.152], [0.046, 0.018, 22.549], [1.917, 7.681, 23.952], [1.897, 1.902, 25.295], [0.025, 1.893, 26.704], [0.114, 3.846, 16.919], [1.922, 3.853, 18.381], [1.923, 5.77, 19.773], [0.027, 5.786, 21.186], [0.05, 3.828, 22.504], [1.916, 3.844, 23.949], [1.918, 5.783, 25.324], [0.142, 5.783, 26.82], [3.846, 7.678, 17.031], [5.761, 7.683, 18.423], [5.761, 1.811, 19.892], [3.785, 1.901, 21.154], [3.797, 0.024, 22.558], [5.767, 0.105, 23.841], [5.788, 1.894, 25.327], [3.82, 1.892, 26.705], [3.728, 3.846, 16.918], [5.761, 3.843, 18.404], [5.759, 5.874, 19.893], [3.814, 5.786, 21.197], [3.792, 3.822, 22.513], [5.766, 3.733, 23.84], [5.759, 5.782, 25.373], [3.695, 5.784, 26.822], [0.03, 0.022, 28.167], [1.915, 0.028, 29.572], [1.919, 1.918, 30.954], [0.01, 1.897, 32.329], [0.138, 3.811, 28.056], [1.914, 3.809, 29.558], [1.914, 5.761, 30.903], [0.023, 5.784, 32.318], [3.811, 7.682, 28.191], [5.766, 7.68, 29.527], [5.762, 1.805, 31.002], [3.83, 1.898, 32.327], [3.703, 3.836, 28.082], [5.768, 3.847, 29.52], [5.768, 5.881, 31.008], [3.818, 5.783, 32.306]]}, "run_times": ["r²SCAN+rVV10 relaxation of a strained layer in VASP, 2 runs (4 to 32 atoms): 43 to 1,118 s each on 16 vCPUs (AMD EPYC).", "r²SCAN and HSE06 levels of a strained layer in VASP, 2 runs (4 to 32 atoms): 32 to 876 s each on 16 vCPUs (AMD EPYC, Intel Xeon).", "r²SCAN levels of a strained layer, without and with spin–orbit coupling, in VASP, 2 runs (4 to 32 atoms): 29 to 321 s each on 16 vCPUs (AMD EPYC, Intel Xeon).", "r²SCAN relaxation of the superlattice in VASP (96 atoms): 624 s on 60 vCPUs (AMD EPYC)."]}